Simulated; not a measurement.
{"property": "adsorption energy", "adsorbate": "iPrOH", "adsorbate_name": "isopropanol", "adsorbate_formula": "C3H8O", "surface": "bare Ir(111)", "series": ["Adsorption of water and the alcohols, ROH, on bare Ir(111), changing the group R", "Adsorption of iPrOH on the close-packed faces of bare metals, changing the metal"], "definition": "The energy of the slab with one adsorbate, less those of the relaxed clean slab and the free adsorbate, so that a negative one means binding. It has no zero-point, thermal or spin–orbit term.", "method": "Plane-wave PAW DFT, with a dipole correction and Gaussian smearing of 0.2 eV, extrapolated to none. r²SCAN+rVV10 relaxed the slabs at a cutoff of 570 eV with a shifted 2×2 mesh, and their energies are single points with a shifted 3×3 mesh. rev-vdW-DF2 and vdW-DF2 each relaxed the lowest structure and its references again, with no search of its own (so a looser form may be lower in it) and with the slab scaled to its own lattice, at 510 eV (570 for vdW-DF2). The free adsorbate is in a box, at Γ with 0.01 eV of smearing, relaxed from a conformer that the learned potential OrbMol chose. The DFT code's cutoffs are the middle of a smooth edge, and its single points have its search for lower electronic states. The slab's runs have no spin.", "slab": "The slab was cut from the bulk crystal, with 4 atomic layers. The lowest 2 are held at the bulk's places. Its cell has 64 Ir, and one adsorbate on one side, which is 0.98 per nm².", "search": "The learned potential PET-MAD with D3 and another learned potential proposed poses from 240 starts and 48 further moves. DFT took a few steps in 10 trials, and went on to relax 4. The search was for the whole molecule, and didn't look for its reactions, whose products may lie much lower. Starts were put in contact, so a barrier may lie between the gas and a structure here.", "known_errors": "Against 16 measured energies of NH₃ and small organic molecules on Cu, Ag, Au and Pt, r²SCAN+rVV10 failed our check. It missed them by 0.22 eV on average (31% of their mean), always binding too strongly, and changes between like cases by 0.22 eV (42%). The other methods' errors in the energies were 11% in rev-vdW-DF2, 34% in vdW-DF2 and 55% in RPBE (4 cases). Against the RPA on its own structures, on Cu, Ru, Mo and TiN, r²SCAN+rVV10 bound molecules more strongly by 0.42 eV on average (44%, in 38 cases), and atoms and radicals by 0.45 eV (12%, in 17). rev-vdW-DF2 did so by 21% and 13%. In 70 random cases, two searches that were at least as thorough as this one differed by over 0.05 eV in five (by up to 1.2 eV, or about 50%), and in a sixth only one of them found a minimum with the molecule whole. So a lower structure is missed in a few per cent or more. In 25 cases, 1.3 to 2 times the area moved the energy by 0.02 eV on average (1%), and 0.19 at most. On ten metallic faces two more held layers moved CO's and O's energies by 0.06 eV on average (2%), and by 0.13 at most. ", "adsorption_energy_eV": {"r²SCAN+rVV10": -1.03, "rev-vdW-DF2": -0.83, "vdW-DF2": -0.6}, "agreement": "The 3 functionals agree on the sign. They span 0.43 eV, or 42% of r²SCAN+rVV10's value.", "log10_of_the_desorption_rate_per_s": {"about": "Only an estimate, which takes the binding energy for the barrier. Its prefactor of 1e16 per second is assumed, and could be off by two or three powers of ten. Each 0.1 eV of error in the energy is about another, and r²SCAN+rVV10 mostly binds too strongly, so the true rate is probably higher, and may lie outside the range. A reaction may come first.", "150 °C": {"r²SCAN+rVV10": 4, "range_over_the_functionals": [4, 9]}, "300 °C": {"r²SCAN+rVV10": 7, "range_over_the_functionals": [7, 11]}}, "in_r²SCAN+rVV10": {"geometry": {"about": "A bond here is a distance within 0.4 Å of the sum of two covalent radii, or 0.3 Å with H.", "binding": "Its O is bonded to 1 Ir of the surface.", "bonds_to_the_surface": {"adsorbate O (which had bonds to 1 C and 1 H) to surface Ir": {"ang": [2.23], "bond_index_ICOBI": [0.24]}}, "height_of_its_lowest_O_over_the_outermost_Ir_ang": 2.27, "its_most_changed_bonds_free_and_adsorbed_ang": {"C–O": [[1.432, 1.469]], "O–H": [[0.961, 0.971]]}, "angles_free_and_adsorbed_deg": {"at its bonded O": [[108.0], [108.4]]}, "largest_move_in_the_slab_but_for_H_ang": {"Ir": 0.05}, "shortest_distance_to_its_periodic_images_ang": 7.25}, "parts_of_the_energy_eV": {"straining_the_slab": 0.04, "straining_the_adsorbate": 0.05, "joining_the_two_in_those_shapes": -1.12}, "rVV10's_term_within_the_whole_eV": -0.41, "bader_charges_e": {"net_on_the_adsorbate's_atoms": 0.1, "at_its_closest_bonds_before_and_after": {"adsorbate O (which had bonds to 1 C and 1 H)": [-1.11, -1.08], "surface Ir": [-0.07, 0.12]}}, "dipole_of_the_free_adsorbate_debye": 1.6, "work_function_clean_and_covered_eV": [5.63, 4.52], "d_band_centre_of_the_clean_site_from_the_fermi_level_eV": {"Ir": -2.32}, "other_relaxed_structures": [{"binding": "Its O is bonded to 1 Ir of the surface.", "closest_bonds": ["adsorbate O (which had bonds to 1 C and 1 H) to surface Ir, 2.25 Å"], "energy_from_the_same_zero_eV": -0.95}], "structure": {"about": "In Å, from the slab's nearest atom, with z along the outward normal.", "cell_ang": [[10.844, 0.0, 0.0], [-5.422, 9.391, 0.0], [0.0, 0.0, 28.0]], "adsorbate": ["C -1.11 1.57 3.43", "C -1.18 0.13 3.02", "C -1.22 -0.85 4.17", "O 0.02 -0.15 2.22", "H -0.25 1.76 4.07", "H -1.04 2.22 2.55", "H -2.03 1.85 3.96", "H -2.05 -0.04 2.36", "H -1.27 -1.88 3.81", "H -0.34 -0.74 4.81", "H -2.11 -0.67 4.78", "H 0.23 -1.09 2.29"], "nearest_atoms_of_the_slab": ["Ir 0.00 0.00 0.00", "Ir -2.73 -0.01 -0.06", "Ir -1.36 2.36 -0.06", "Ir 1.37 -2.37 -0.05", "Ir -1.37 -2.37 -0.06", "Ir 2.73 -0.01 -0.06", "Ir 1.36 2.36 -0.06", "Ir 0.00 4.69 -0.05", "Ir -4.07 -2.36 -0.05", "Ir -4.07 2.34 -0.05"]}}, "as_the_other_functionals_relaxed_it": {"rev-vdW-DF2": {"lattice_longer_by_percent": 0.6, "bond_from_its_O_to_Ir_ang": 2.26}, "vdW-DF2": {"lattice_longer_by_percent": 4.0, "bond_from_its_O_to_Ir_ang": 2.4}}, "orbital_levels_from_the_vacuum_eV": {"about": "An empty level within 1.2 eV of the vacuum is left out.", "r²SCAN+rVV10": {"free_adsorbate": {"highest_filled": -6.49}}}, "runs_below": "They are those on the slab with its adsorbate, and any that ran out of memory. The references' had like inputs, and are left out with their warnings. The first steps were stopped after six on purpose, which the DFT code can call a failure.", "run_times": ["relaxations with a learned potential, and not DFT (76 atoms): 30 s on one shared H100.", "search for poses with the learned potential PET-MAD-S 1.6.0 and D3 (76 atoms): 1,049 s on 16 vCPUs (AMD EPYC).", "r²SCAN+rVV10 first steps from several poses in the DFT code, 3 runs (76 atoms): 658 to 2,413 s each on 8 vCPUs (AMD EPYC, Intel Xeon).", "r²SCAN+rVV10 relaxation, 3 runs (76 atoms): 191 to 1,121 s each on 8 vCPUs (AMD EPYC, Intel Xeon).", "r²SCAN+rVV10 single point, 2 runs (76 atoms): 649 to 956 s each on 8 vCPUs (AMD EPYC, Intel Xeon).", "rev-vdW-DF2 relaxation (76 atoms): 410 s on 8 vCPUs (AMD EPYC).", "rev-vdW-DF2 single point (76 atoms): 218 s on 8 vCPUs (Intel Xeon).", "vdW-DF2 relaxation (76 atoms): 576 s on 8 vCPUs (AMD EPYC).", "vdW-DF2 single point (76 atoms): 147 s on 8 vCPUs (AMD EPYC)."]}